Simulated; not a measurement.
{"formula": "Nb2Si2O8(SO4)", "space_group": "Cc", "property": "effective masses", "method": {"name": "r²SCAN without spin–orbit coupling or phonons, as the bare bands' conductivity masses, averaged over each edge's carriers at 300 K", "program": "The DFT code and BoltzTraP2 26.3.1"}, "notes": ["A carrier's mass is the harmonic mean over directions.", "The distance to the next band is the least at one k-point, among the states within 0.1 eV of the edge.", "Values are capped at 50 mₑ. A heavier mass is only rough, and the interpolation's noise can make it far too light.", "Coordinates of k are in the reciprocal axes of the conventional cell.", "The remaining notes are on the crystal's structure and ground state.", "In a wide-gap oxide of Ti, V, Nb, Ta, Mo or W, the gap in r²SCAN is typically 0 to 15% below the measured edge of absorption, by our tests."], "caution": "Some of these results are doubtful; see the notes after them.", "values": {"electron_mass_mₑ": 6.4, "electron_masses_by_direction_mₑ": {"at 19° from c": 5.1, "at 19° from the normal to the bc plane": 6.5, "along b": 8.2}, "electron_density_of_states_mass_mₑ": 8.4, "effective_density_of_conduction_states_at_300_K_per_cm3": 6.1e+20, "conduction_bottom_at": "near k = (0.38, 0, −0.23)", "distance_to_the_next_conduction_band_eV": 0.0, "hole_mass_mₑ": 4.2, "hole_masses_by_direction_mₑ": {"along c": 2.0, "along b": 5.2, "normal to the bc plane": "over 50"}, "hole_density_of_states_mass_mₑ": 5.9, "effective_density_of_valence_states_at_300_K_per_cm3": 3.6e+20, "valence_top_at": "zone-boundary point k = (1, 0, 0)", "distance_to_the_next_valence_band_eV": 0.15}, "structure": {"cell": {"a": 15.338, "b": 8.8, "c": 9.1, "beta": 125.23}, "sites": [["Nb", "4a", 0, 0.233, 0], ["Nb", "4a", 0.2248, 0.2521, 0.6648], ["Si", "4a", 0.1117, 0.0326, 0.8315], ["Si", "4a", 0.2487, 0.3897, 0.3346], ["S", "4a", 0.4676, 0.1054, 0.8338], ["O", "4a", 0.0338, 0.1399, 0.8559], ["O", "4a", 0.031, 0.0678, 0.1514], ["O", "4a", 0.0646, 0.3324, 0.4955], ["O", "4a", 0.1374, 0.3239, 0.1627], ["O", "4a", 0.1803, 0.0788, 0.5012], ["O", "4a", 0.1839, 0.1389, 0.7979], ["O", "4a", 0.2534, 0.3614, 0.5148], ["O", "4a", 0.2533, 0.4292, 0.8053], ["O", "4a", 0.3495, 0.3054, 0.3564], ["O", "4a", 0.3775, 0.18, 0.8263], ["O", "4a", 0.4591, 0.0585, 0.3513], ["O", "4a", 0.4604, 0.1354, 0.6701]], "relaxed_in": "r²SCAN", "starting_structure": "a calculated one from the Materials Project"}, "ground_state": {"method": "r²SCAN", "program": "dft", "energy_above_hull_meV_per_atom": 0, "magnetic_order": "none"}, "notes_on_the_results": {"notes": ["Holes, whose edge lies at the zone-boundary point k = (1, 0, 0): 1.98 mₑ along c, 5.18 along b and 110 normal to the bc plane, with a harmonic mean of 4.23. Their density-of-states mass, with all bands and valleys, is 5.92 mₑ. At the edge's own wavevector, the next band lies 0.35 eV lower. Among the states within 0.1 eV of the edge, that vertical distance falls to about 0.15 eV."], "on_the_method": {"known_error": "We have no test on bands as narrow as its electrons' and holes', whose masses depend strongly on the functional, and whose real carriers often hop as small polarons."}}, "run_times": {"this_property": ["r²SCAN single point with band energies, 6 runs (34 atoms, 3×3×3 k-mesh): from 16 s (bands at 12 k-points) to 2.3 min (bands at 320 k-points) on 16 vCPUs (AMD EPYC), summing to 7.7 min.", "r²SCAN single point with band energies (34 atoms, 3×3×3 k-mesh, bands at 1 k-point): 34 s on 4 vCPUs (AMD EPYC).", "BoltzTraP2, band interpolation and Boltzmann transport (34 atoms, 11 bands, 547 irreducible k-points): 22 s on 4 vCPUs (AMD EPYC).", "Together these used 2.1 vCPU-hours."]}}